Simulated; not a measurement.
{"formula": "SrMg2WN4", "space_group": "Pmn2_1", "property": "Seebeck coefficient against doping and temperature", "of": {"carriers": "holes"}, "method": {"name": "Boltzmann equation at a constant relaxation time, on HSE06's bands with spin–orbit coupling, as our own script fitted them to its levels and r²SCAN's", "program": "The DFT code and BoltzTraP2 26.3.1", "known_error": "In our only tests with gaps over 1 eV in r²SCAN, on three oxides and TiCoSb, whose gaps reach 2.2 eV, it fell short of all 14 measured coefficients, typically by a third."}, "notes": ["BoltzTraP2 interpolated the bands from 197 k-points that symmetry leaves distinct, and misses further points near the edges by about 3 meV.", "Each mass is that of one parabolic band with as many holes and the same conductivity or Seebeck coefficient.", "The values without an axis are for grains of all orientations side by side.", "While one sign of carrier conducts, the coefficient depends on how the relaxation time changes with energy, and not on its length. The second set of values has scattering in proportion to the density of states, which in doped crystals missed measurements by more, nearly always falling short, and sometimes had the wrong sign.", "Doping only moves the Fermi level in the static crystal's bands, which is crude at 10²¹ per cm³. Phonon drag and polarons are left out, and whether the crystal can be so doped or so heated isn't calculated.", "The remaining notes are on the crystal's structure and ground state.", "The gap in r²SCAN is typically 20 to 30% too narrow, by our tests."], "caution": "Some of these results are doubtful; see the notes after them.", "structure": {"cell": {"a": 7.481, "b": 5.738, "c": 5.477}, "sites": [["Sr", "2a", 0, 0.1852, 0], ["Mg", "4b", 0.2472, 0.3285, 0.4843], ["W", "2a", 0, 0.804, 0.477], ["N", "2a", 0, 0.1317, 0.5234], ["N", "2a", 0, 0.7573, 0.139], ["N", "4b", 0.2014, 0.6643, 0.6108]], "relaxed_in": "r²SCAN", "starting_structure": "a calculated one from the Alexandria database"}, "values": {"net_doping_per_cm3": [1e+18, 1e+19, 1e+20, 1e+21], "seebeck_coefficient_microvolt_per_K": {"300 K": [680, 482, 291, 137], "600 K": [786, 588, 391, 202], "900 K": [827, 629, 431, 235]}, "seebeck_coefficient_with_scattering_by_density_of_states_microvolt_per_K": {"300 K": [583, 385, 196, 66], "600 K": [705, 507, 312, 138], "900 K": [769, 571, 374, 186]}, "seebeck_coefficient_by_axis_microvolt_per_K": {"a": {"300 K": [675, 478, 287, 134], "600 K": [782, 584, 387, 199], "900 K": [822, 624, 426, 229]}, "b": {"300 K": [700, 502, 311, 146], "600 K": [797, 599, 401, 209], "900 K": [835, 637, 439, 242]}, "c": {"300 K": [674, 476, 285, 134], "600 K": [787, 589, 392, 205], "900 K": [834, 636, 438, 243]}}, "conductivity_over_relaxation_time_1e18_per_ohm_m_s": {"300 K": [0.014, 0.14, 1.4, 12], "600 K": [0.011, 0.11, 1.1, 10], "900 K": [0.0087, 0.087, 0.87, 8.2]}, "conductivity_over_relaxation_time_by_axis_1e18_per_ohm_m_s": {"a": {"300 K": [0.026, 0.26, 2.5, 21], "600 K": [0.019, 0.19, 1.9, 17], "900 K": [0.015, 0.15, 1.5, 14]}, "b": {"300 K": [0.0087, 0.087, 0.87, 8.3], "600 K": [0.0075, 0.075, 0.74, 7.1], "900 K": [0.0062, 0.062, 0.62, 6.0]}, "c": {"300 K": [0.0081, 0.081, 0.78, 6.4], "600 K": [0.006, 0.06, 0.59, 5.4], "900 K": [0.0049, 0.049, 0.48, 4.6]}}, "fermi_level_below_the_valence_band_top_eV": {"300 K": [-0.13, -0.07, -0.01, 0.07], "600 K": [-0.34, -0.22, -0.1, 0.03], "900 K": [-0.57, -0.39, -0.22, -0.03]}, "conductivity_mass_in_electron_masses": {"300 K": [2.0, 2.0, 2.0, 2.4], "600 K": [2.6, 2.6, 2.6, 2.8], "900 K": [3.2, 3.2, 3.2, 3.4]}, "seebeck_mass_in_electron_masses": {"300 K": [4.2, 4.3, 4.4, 5.4], "600 K": [4.8, 4.8, 4.9, 4.9], "900 K": [4.4, 4.4, 4.4, 4.3]}, "highest_power_factor_over_relaxation_time_1e10_W_per_m_K2_s": {"300 K": 22, "600 K": 41, "900 K": 45}, "doping_at_that_power_factor_per_cm3": {"300 K": 1e+21, "600 K": 1e+21, "900 K": 1e+21}, "seebeck_coefficient_at_that_power_factor_microvolt_per_K": {"300 K": 137, "600 K": 202, "900 K": 235}, "gap_of_these_bands_eV": 3.89}, "ground_state": {"method": "r²SCAN", "program": "dft", "energy_above_hull_meV_per_atom": 23, "magnetic_order": "none"}, "notes_on_the_results": {"notes": ["The bands are r²SCAN's, corrected by a fit to HSE06's own levels at 38 k-points. Near the edges the fit misses a point that is left out of it by about 3 meV, on average.", "The bands have a gap of 3.89 eV, against a gap of 3.27 eV in r²SCAN with spin–orbit coupling.", "Within 0.3 eV of their top, the valence bands have maxima at a point near k = (0, 0.5, 0.31) (2 valleys), at the zone-boundary point k = (0, 0.5, 0) (one valley, shared by 2 bands, 0.06 eV lower), at the zone-boundary point k = (0, 0.5, 0.5) (one valley, in one spin–orbit branch, 0.07 eV lower) and at the zone-boundary point k = (0.5, 0.5, 0) (one valley, in one spin–orbit branch, 0.25 eV lower). Here k is in the reciprocal axes of the conventional cell. Valleys with a barrier of under 15 meV between them count as one. Where the coupling parts the spins, a valley that is named for a point may lie beside it.", "The highest power factor is sought among the dopings of 10¹⁷ to 10²¹ per cm³ that give the coefficient the carriers' own sign, and leave the Fermi level within 0.5 eV of the gap. At 300, 600 and 900 K it is still rising at one of those limits."]}, "run_times": {"this_property": ["r²SCAN+SOC single point with band energies, 7 runs (16 atoms, 36 k-points): from 8 s (bands at 8 k-points) to 32 s (bands at 72 k-points) on 16 vCPUs, summing to 2.3 min.", "Gaussian-process model of a hybrid's correction to the bands, 3 runs: 1 to 2 s each on 4 vCPUs (AMD EPYC), summing to 5 s.", "HSE06+SOC single point with band energies, 3 runs (16 atoms, 3×3×3 k-mesh, light settings): from 77 s (bands at 9 k-points) to 3.0 min (bands at 12 k-points) on 16 vCPUs, summing to 6.8 min.", "BoltzTraP2, band interpolation and Boltzmann transport (16 atoms, 28 bands, 197 irreducible k-points): 8 s on 4 vCPUs (AMD EPYC).", "BoltzTraP2, band interpolation and search for valleys (16 atoms, 28 bands, 197 irreducible k-points): 2 s on 4 vCPUs (AMD EPYC).", "Together these used 2.4 vCPU-hours."]}}